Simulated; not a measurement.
{"formula": "Ag2ZnPdF6", "space_group": "P2_1/c", "property": "band gap", "method": {"name": "HSE06, without phonons or spin–orbit coupling, but for the values that name the coupling", "program": "dft", "known_error": "We have no test on such crystals, and in our tests on nine compounds of Pd, Pt or Ir without moments, none an oxide, fluoride or chloride, HSE06 missed the measured gap by 0.3 eV on average, either way."}, "notes": ["If this gap lies between the filled and the empty d levels of Pd, excitations within that shell can absorb light far below it.", "HSE06's band edges were sought on its k-mesh, at points where the ground state's bands lie at or near their edges, and where its own levels pointed to a narrower gap. So a place that symmetry doesn't fix is usually taken from those bands, and is only rough.", "Coordinates of k are in the reciprocal axes of the conventional cell."], "structure": {"cell": {"a": 4.825, "b": 5.543, "c": 10.47, "beta": 106.77}, "sites": [["Ag", "4e", 0.231, 0.0365, 0.7203], ["Zn", "2a", 0, 0, 0], ["Pd", "2d", 0.5, 0, 0.5], ["F", "4e", 0.1675, 0.2128, 0.419], ["F", "4e", 0.2408, 0.7322, 0.4194], ["F", "4e", 0.2797, 0.0247, 0.1732]], "relaxed_in": "r²SCAN", "starting_structure": "a calculated one from the Alexandria database"}, "values": {"band_gap_eV": 3.27, "gap_type": "indirect", "valence_top_at": "Γ", "conduction_bottom_at": "near k = (0.17, 0.5, 0.17)", "least_direct_gap_eV": 3.32, "least_direct_gap_at": "near k = (0, 0.48, 0.02)", "band_gap_with_spin_orbit_eV": 3.24}, "ground_state": {"method": "r²SCAN", "program": "dft", "energy_above_hull_meV_per_atom": 16, "band_gap_eV": 1.54, "magnetic_order": "none"}, "notes_on_the_results": {"notes": ["The gap with spin–orbit coupling is HSE06's, less the 0.03 eV that the coupling takes from the gap in r²SCAN on this structure."]}, "run_times": {"this_property": ["HSE06 single point with band energies (20 atoms, 36 k-points, bands at 7 k-points): 33 s on 16 vCPUs (AMD EPYC).", "r²SCAN+SOC single point with band energies (20 atoms, 36 k-points, with a search for the band edges over many further k-points): 20 s on 16 vCPUs (AMD EPYC).", "Together these used 14 vCPU-minutes.", "Of these, the runs added for a study of the band edges with spin–orbit coupling (methods run: r²SCAN+SOC) used 5.3 vCPU-minutes.", "A calculation may also rest on runs that weren't added for it."]}}